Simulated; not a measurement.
{"formula": "Hg2Ru2O7", "space_group": "Fd-3m", "property": "effective masses", "method": {"name": "r²SCAN without spin–orbit coupling or phonons, as the bare bands' conductivity masses, averaged over each edge's carriers at 300 K", "program": "The DFT code and BoltzTraP2 26.3.1", "known_error": "Our tests don't cover masses that fail their checks, or that are from a gap under 0.1 eV."}, "notes": ["The remaining notes are on the crystal's structure and ground state.", "The ground state's band edges weren't searched for again with spin–orbit coupling, so its gap with that may be too wide. The ground state's two gaps alone don't show whether spin–orbit coupling has inverted the bands.", "The magnetic orders were compared without spin–orbit coupling, which is strong on Ru, and can change which is lowest.", "r²SCAN can choose the wrong magnetic order, or give one to a crystal that really has none."], "caution": "Some of these results are doubtful; see the notes after them.", "values": {"electron_mass_mₑ": null, "hole_mass_mₑ": null}, "structure": {"origin_choice": 2, "cell": {"a": 10.225}, "sites": [["Hg", "16c", 0, 0, 0], ["Ru", "16d", 0.5, 0.5, 0.5], ["O", "8a", 0.125, 0.125, 0.125], ["O", "48f", 0.4333, 0.125, 0.125]], "relaxed_in": "r²SCAN", "starting_structure": "a measured one from the Crystallography Open Database"}, "ground_state": {"method": "r²SCAN", "program": "dft", "energy_above_hull_meV_per_atom": 0, "magnetic_order": "antiferromagnetic"}, "notes_on_the_results": {"notes": ["Carrier masses, by BoltzTraP2 on the DFT code's bands in r²SCAN without spin–orbit coupling, whose gap is 0.08 eV. They are averaged over the carriers in all of a band edge's valleys at 300 K, with one relaxation time, and over magnetic domains. The figures in these notes are only a guide, and aren't given as values.", "Electrons: 0.65 mₑ in all directions. Their density-of-states mass, with all bands and valleys, is 0.60 mₑ. At the edge's own wavevector, the next band of its spin lies 0.41 eV higher. Among the states within 0.1 eV of the edge, that vertical distance falls to about 0.26 eV.", "Holes: 2.77 mₑ in all directions. Their density-of-states mass, with all bands and valleys, is 3.11 mₑ. At the edge's own wavevector, the next band of its spin lies 0.34 eV lower. Among the states within 0.1 eV of the edge, that vertical distance falls to zero.", "The magnetic cell is twice as large as the crystal's primitive cell. That folds the bands, so the next band can be the same one, brought from another wavevector.", "With a gap under 0.1 eV the masses are unsure, since a slight error in the levels could close it, or change a light mass greatly.", "The remaining notes are on the crystal's structure and ground state.", "In its magnetic order, a distortion shifts atoms by up to 0.05 Å, which is averaged out in the structure that is given.", "Without a U, the gap in r²SCAN of a compound with moments on an open d shell can be several times too narrow."]}, "run_times": {"this_property": ["r²SCAN single point with band energies, 8 runs (44 atoms, 245 k-points, spin-polarised): from 87 s (bands at 37 k-points) to 5.6 min (bands at 183 k-points) on 16 vCPUs (AMD EPYC), summing to 32 min.", "BoltzTraP2, band interpolation and Boltzmann transport (44 atoms, 20 bands, 310 irreducible k-points): 7 s on 4 vCPUs (AMD EPYC).", "Together these used 8.4 vCPU-hours."]}}